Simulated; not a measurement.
{"formula": "Sr3PbBr6Cl2", "space_group": "C2/m", "property": "refractive index and optical absorption", "method": {"name": "r²SCAN with spin–orbit coupling, by independent particles, with the shift that would give HSE06's gap without the coupling, and without excitons, local fields or phonons", "program": "dft", "known_error": "In our tests it missed 15 measured gaps of compounds of Tl, Pb or Bi by 0.4 eV on average, mostly too low, and eight refractive indices were 4% too high."}, "notes": ["Each transition is smeared by 0.1 eV, which limits how well an onset is placed.", "In our tests on five halides of Tl or Pb, HSE06's gap with the coupling was 0.4 to 1.0 eV narrower than the measured one.", "The remaining notes are on the crystal's structure and ground state.", "Without spin–orbit coupling, the gap in r²SCAN+rVV10 of a halide of Tl or Pb is typically about 10% too narrow.", "With spin–orbit coupling a gap in r²SCAN+rVV10 is usually too narrow, so it needn't be nearer the real one than the gap without."], "structure": {"cell": {"a": 15.092, "b": 8.866, "c": 6.349, "beta": 94.26}, "sites": [["Sr", "2a", 0, 0, 0], ["Sr", "4f", 0.25, 0.25, 0.5], ["Pb", "2d", 0, 0.5, 0.5], ["Br", "4i", 0.3406, 0, 0.7586], ["Br", "8j", 0.0895, 0.25, 0.7611], ["Cl", "4i", 0.1662, 0, 0.2651]], "relaxed_in": "r²SCAN+rVV10", "starting_structure": "a calculated one from the Alexandria database"}, "values": {"refractive_index_at_long_wavelengths": 1.84, "electronic_permittivity": 3.38, "refractive_index_at_589_nm": 1.89, "refractive_index_at_589_nm_by_polarisation": {"at 19° from c": 1.86, "at 15° from a": 1.91, "along b": 1.91}, "birefringence_at_long_wavelengths": 0.049, "birefringence_at_589_nm": 0.054, "abbe_number": 20, "onset_of_direct_absorption_at_1_per_μm_eV": 4.05, "onset_above_band_gap_eV": 0.1, "onset_of_direct_absorption_at_10_per_μm_eV": 4.13, "direct_absorption_at_589_nm_per_μm": 0, "efficiency_of_an_ideal_solar_cell_0.5_μm_thick_by_direct_absorption_percent": 0.0}, "ground_state": {"method": "r²SCAN+rVV10", "program": "dft", "energy_above_hull_meV_per_atom": 86, "magnetic_order": "none"}, "notes_on_the_results": {"notes": ["Every transition is moved up by 0.45 eV, which without the coupling would make the least direct gap 4.78 eV, as in HSE06. The coupling narrows r²SCAN's least direct gap by 0.73 eV, to 3.60 eV, which the shift makes 4.05 eV. It narrows r²SCAN's band gap by 0.74 eV, and the same change turns the 4.69 eV in HSE06 into 3.94 eV.", "All polarisations reach 1 per μm together, at 4.05 eV.", "Up to 11 eV, the mean ε₂, smoothed by 0.1 eV, has peaks of 2.7 at 4.3 eV, 2.9 at 5.3 eV, 4.0 at 6.8 eV and 3.6 at 7.7 eV.", "Without the coupling, by the same functional and shift, absorption would reach 1 per μm at 4.80 eV, which is 0.11 eV above its band gap of 4.69 eV; the spread between polarisations would be 0.20 eV; the index at 589 nm would be 1.87; the Abbe number would be 24.8; a film's efficiency would be 0.0%."]}, "run_times": {"this_property": ["r²SCAN single point, 2 runs (12 atoms): 9 s (24 k-points) and 21 s (90 k-points) on 4 vCPUs (Intel Xeon).", "r²SCAN single point with band energies (12 atoms, 24 k-points, bands at 65 k-points): 15 s on 16 vCPUs (Intel Xeon).", "r²SCAN single point with band energies, 2 runs (12 atoms, 24 k-points): 14 s (bands at 15 k-points) and 22 s (bands at 31 k-points) on 4 vCPUs (Intel Xeon).", "HSE06 single point with band energies (12 atoms, 18 k-points, bands at 4 k-points): 19 s on 16 vCPUs (Intel Xeon).", "r²SCAN+SOC single point with band energies (12 atoms, 24 k-points, with a search for the band edges over many further k-points): 14 s on 16 vCPUs (Intel Xeon).", "r²SCAN+SOC single point with independent-particle optics (12 atoms, 80 k-points, 640-point k-mesh for the optics, 276 bands): 14 min on 16 vCPUs (Intel Xeon).", "r²SCAN single point with independent-particle optics (12 atoms, 80 k-points, 640-point k-mesh for the optics, 138 bands): 74 s on 16 vCPUs (Intel Xeon).", "r²SCAN single point with independent-particle optics (12 atoms, 48 k-points, 12-point k-mesh for the optics, 138 bands, k·p interpolation between the k-points): 79 s on 4 vCPUs (Intel Xeon).", "Together these used 4.5 vCPU-hours."]}}